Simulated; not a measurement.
{"formula": "NbCo5", "space_group": "F-43m", "property": "optical response and colour of a metal", "method": {"name": "r²SCAN", "program": "dft", "known_error": "In our tests on 21 metals, its reflectance near 633 nm missed the measured one by 4 percentage points in the median, but by 19 to 28 in copper, TiN and AuAl₂, and in an earlier test by 38 in VN."}, "notes": ["The spectrum is that of independent particles, without local fields or spin–orbit coupling. The free electrons' damping isn't calculated, but taken as 0.1 eV. The transitions between bands are smeared by 0.1 eV, and their lifetimes, which would smooth peaks and dips, are left out.", "A reflectance is a flat surface's at normal incidence, and the colour is that of its mirror reflection in daylight. They and ε are means over polarisations. The film is free-standing and has that mean ε, and the sunlight is AM1.5G. The sphere is far smaller than the wavelength, and a value for a range is a mean over photon energy. The dip is the lowest clear local minimum from 390 to 750 nm, and its place is only rough.", "These are the figures of the magnetic order that is given, and can change much with that order. The plasma energy and colour can be far off if the moments are false.", "The lowest plasmon is taken as the first energy at which ε₁ rises through zero with an ε₂ under 2, or under 5 if that zero is sharp. The strongest peak of energy loss can lie far higher. Over 8 eV ε₁ often grazes zero, so the plasmon can be many eV wide, and another zero could have counted. Its energy hasn't been tested against measurement.", "The remaining notes are on the crystal's structure and ground state.", "r²SCAN puts the magnetic metals Cr, Fe and Co too low in energy beside many of their compounds, so one that has been made can seem unstable, most of all where that element is among its competing phases.", "r²SCAN can give a metal moments that are too large, or that the real one lacks, and can choose the wrong order."], "structure": {"cell": {"a": 6.603}, "sites": [["Nb", "4a", 0, 0, 0], ["Co", "4c", 0.25, 0.25, 0.25], ["Co", "16e", 0.6242, 0.6242, 0.6242]], "relaxed_in": "r²SCAN", "starting_structure": "a calculated one from the Alexandria database"}, "values": {"unscreened_plasma_energy_of_free_electrons_eV": 3.06, "lowest_plasmon_eV": 9.73, "interband_onset_eV": null, "reflectance_percent": {"450 nm": 55, "550 nm": 56, "633 nm": 58, "650 nm": 59}, "permittivity_at_633_nm": {"ε1": -2.3, "ε2": 23}, "dip_in_reflectance": {"wavelength_nm": 490, "reflectance_percent": 53}, "interband_ε2": {"0.5 eV": 133, "0.75 eV": 94, "1 eV": 61, "1.25 eV": 39, "1.5 eV": 31, "2 eV": 22, "3 eV": 22, "5 eV": 8.6}, "plasmonic_quality_−ε1/ε2_at_633_nm": 0.1, "colour_CIELAB": {"L*": 79, "a*": 1, "b*": 0, "C*": 1}, "sunlight_absorbed_by_an_opaque_piece_percent": 36, "daylight_through_a_10_nm_film_percent": 19, "absorption_of_a_small_sphere_in_water_um2_per_um3": {"400 to 700 nm": 11, "700 to 1350 nm": 4.0}, "mean_interband_ε2_from_800_to_2500_nm": 65}, "ground_state": {"method": "r²SCAN", "program": "dft", "energy_above_hull_meV_per_atom": 47, "magnetic_order": "ferrimagnetic"}, "notes_on_the_results": {"notes": ["The mean ε₁ first rises through zero at 0.19 eV, but with an ε₂ of 276 that is too damped to count as a plasmon. The lowest zero that is sharp, or has little loss, is the plasmon at 9.73 eV.", "The mean ε₂ of the transitions between bands is already over 1 at 0.3 eV, the lowest energy that is looked at, so no onset is given. A clear window, in which it stays under 1 just above the plasmon, is looked for only where the plasmon lies under 5 eV.", "The absorption of a small sphere of it in water has no strong, clear peak between 0.5 and 5 eV, but rises to 56 μm² per μm³ by 5 eV. The sphere's plasmon needs ε₁ near −3.5 and a small ε₂."]}, "run_times": {"this_property": ["r²SCAN single point with independent-particle optics (6 atoms, 11×11×11 k-mesh, 108 bands, k·p interpolation between the k-points, spin-polarised): 60 s on 4 vCPUs (AMD EPYC)."]}}